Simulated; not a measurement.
{"material": "amorphous Zr₀.₈Ho₀.₂O₁.₉ on 4H-SiC", "family": "amorphous insulators on GaN and silicon carbide", "design": {"channel": "4H-SiC", "host": "Zr", "guest": "Ho", "share": 0.2, "nitrogen": 0}, "what": "one cell of amorphous Zr₀.₈Ho₀.₂O₁.₉", "formula": "Ho6Zr24O57", "method": "Quenched from the melt with the learned potential PET-MAD, which also gave the vibrations, and relaxed with its cell in r²SCAN (our DFT code). The gap with vibrations is from one snapshot, so its difference from the gap at rest is noisy. A gap is at Γ. It passes over one filled level for every 20 anions, and up to as many empty ones that are spread over fewer than ten atoms. The optical permittivity is from r²SCAN in VASP.", "check_against_measurements": {"summary": "Barriers for holes were compared with 18 photoemission values from three groups, mostly of simple oxides on GaN. A change of insulator within one group's values was 0.63 eV off, against 1.03 eV for predicting no change, but among the metal oxides alone it was hardly better than predicting no change. Barriers for electrons failed the same check (1.6 eV off, no better than no change), and oxynitrides, the interface's own dipole and the other properties are unchecked.", "properties": {"barrier for holes": {"bar": "missed, with an error in a change of 0.63 eV, where 0.5 was allowed and predicting no change gives 1.03", "least_change_taken_as_resolved": "0.65 eV"}}, "failed": {"barrier for electrons": "an error in a change of 1.63 eV, against a bar of 0.50 and 1.60 for predicting no change"}}, "known_limit": "Against 12 measured cases on GaN and SiC, ten of this method's conduction edges were within about 0.8 eV, as often high as low. MgO's was about 3 eV too low, and that of an oxide of Al and Ti 1.5 eV too high. So a change in the barrier for electrons between insulators was no better than predicting none. Where our DFT code holds a lanthanide's 4f shell in the core, it uses pslibrary's PAW files with an added f projector. That projector was set by agreement with VASP, so a repeat in VASP isn't wholly independent.", "caveats": ["The learned potential treated Ho as Y. DFT has Ho with its 4f shell in the core, so the edges leave out any 4f levels.", "By our own rule, a cell is partly crystallised if its cations' strongest Bragg peak is over half a perfect crystal's. Glassy ones have 0.15 to 0.4 of it, and some lie between.", "The hybrid's gaps of these glasses can miss those of real films by about 2 eV either way. Silica's is 9.9 eV against a measured 8.9 (Afanas'ev and Stesmans, 2000), and MgO's barriers on GaN are 2.3 eV for holes and 0.1 for electrons, against a measured 1.2 and 2.8 (Supardan and colleagues, 2019)."], "quench_ps": 13.8, "partly_crystallised": false, "density_g_cm3": 6.157, "optical_permittivity_zz": 4.469, "gap_ev": {"r2scan": 4.191, "hse06": 5.267, "dielectric_dependent_pbe0": 5.784, "dielectric_dependent_pbe0_with_vibrations": 5.575}, "cations": {"Ho": {"anions_around": 7.167, "median_bond_angstrom": 2.317}, "Zr": {"anions_around": 6.875, "median_bond_angstrom": 2.153}}, "largest_force_left_ev_angstrom": 0.024, "structure_from_learned_potential": {"lattice_angstrom": [[10.39, 0.0, 0.0], [0.0, 10.39, 0.0], [0.0, 0.0, 10.39]], "sites_fractional": [["O", 0.3752, 0.4303, 0.3024], ["O", 0.1445, 0.9418, 0.0001], ["Zr", 0.7504, 0.2731, 0.5795], ["Ho", 0.4677, 0.3427, 0.7058], ["O", 0.5466, 0.699, 0.553], ["Zr", 0.0386, 0.6608, 0.716], ["Zr", 0.9226, 0.9396, 0.6239], ["O", 0.4634, 0.9648, 0.5535], ["O", 0.3032, 0.9321, 0.3713], ["O", 0.9233, 0.7828, 0.284], ["O", 0.1888, 0.3159, 0.8646], ["O", 0.8215, 0.0154, 0.7931], ["O", 0.6579, 0.6035, 0.9562], ["O", 0.9117, 0.7111, 0.0239], ["O", 0.3346, 0.6885, 0.4211], ["Ho", 0.0151, 0.1407, 0.3671], ["O", 0.5592, 0.2608, 0.5053], ["O", 0.8608, 0.9577, 0.0509], ["Zr", 0.2445, 0.3788, 0.4482], ["Zr", 0.9497, 0.4721, 0.4003], ["Zr", 0.7982, 0.1858, 0.8865], ["Ho", 0.2776, 0.0716, 0.5464], ["O", 0.0795, 0.992, 0.5161], ["Zr", 0.5688, 0.472, 0.0616], ["O", 0.9881, 0.3291, 0.2715], ["O", 0.8871, 0.2812, 0.7372], ["O", 0.1721, 0.6827, 0.8799], ["O", 0.626, 0.8683, 0.8608], ["Zr", 0.3693, 0.6439, 0.6387], ["Zr", 0.7568, 0.6853, 0.2357], ["O", 0.5852, 0.3195, 0.2079], ["Zr", 0.0121, 0.8544, 0.1286], ["O", 0.6616, 0.8476, 0.3332], ["O", 0.3801, 0.914, 0.9858], ["Zr", 0.4774, 0.8314, 0.4038], ["Zr", 0.1515, 0.1413, 0.9494], ["Zr", 0.8529, 0.5363, 0.9539], ["O", 0.1763, 0.5235, 0.6505], ["Zr", 0.5594, 0.4287, 0.4018], ["O", 0.214, 0.7792, 0.6417], ["O", 0.425, 0.7841, 0.1971], ["O", 0.748, 0.3654, 0.9783], ["O", 0.8323, 0.1006, 0.5404], ["Zr", 0.6971, 0.9841, 0.1881], ["Zr", 0.0703, 0.3625, 0.7011], ["O", 0.7835, 0.6025, 0.4135], ["O", 0.2703, 0.2762, 0.6251], ["O", 0.5822, 0.5706, 0.2425], ["O", 0.6581, 0.1256, 0.0361], ["O", 0.0186, 0.4937, 0.8549], ["Ho", 0.615, 0.9837, 0.6897], ["O", 0.4092, 0.5926, 0.036], ["Zr", 0.2389, 0.5047, 0.927], ["Zr", 0.2929, 0.9456, 0.1738], ["O", 0.2332, 0.2002, 0.3842], ["O", 0.0421, 0.32, 0.5096], ["O", 0.6753, 0.8075, 0.0899], ["O", 0.2901, 0.1421, 0.0877], ["O", 0.2151, 0.0539, 0.7793], ["O", 0.4664, 0.332, 0.9677], ["O", 0.0975, 0.995, 0.2373], ["Zr", 0.5053, 0.7682, 0.9855], ["O", 0.6559, 0.4628, 0.621], ["O", 0.0015, 0.8518, 0.7883], ["O", 0.4125, 0.4664, 0.5358], ["O", 0.3917, 0.5158, 0.7882], ["Zr", 0.2414, 0.8631, 0.8353], ["Ho", 0.1329, 0.7916, 0.4187], ["Ho", 0.8068, 0.2934, 0.184], ["O", 0.7674, 0.3564, 0.3996], ["O", 0.6387, 0.1977, 0.7433], ["O", 0.194, 0.5025, 0.1067], ["O", 0.8309, 0.5157, 0.1604], ["O", 0.9677, 0.1932, 0.9844], ["O", 0.8347, 0.6594, 0.7875], ["O", 0.1809, 0.7629, 0.1984], ["Zr", 0.8117, 0.8403, 0.8995], ["Zr", 0.4828, 0.1902, 0.1031], ["O", 0.7495, 0.8445, 0.618], ["Zr", 0.7458, 0.6416, 0.5991], ["O", 0.4994, 0.0302, 0.2164], ["Zr", 0.3097, 0.6073, 0.2245], ["O", 0.4115, 0.7674, 0.7954], ["O", 0.9255, 0.5108, 0.6038], ["O", 0.8215, 0.1013, 0.2676], ["O", 0.1297, 0.5446, 0.3764], ["O", 0.9674, 0.7533, 0.5552]]}, "structure_after_r2scan": {"lattice_angstrom": [[10.193, 0.091, 0.14], [0.091, 10.532, -0.017], [0.14, -0.017, 10.279]], "sites_fractional": [["O", 0.3782, 0.4258, 0.2897], ["O", 0.1385, 0.943, 0.0009], ["Zr", 0.7531, 0.2712, 0.5773], ["Ho", 0.4653, 0.3359, 0.6894], ["O", 0.5503, 0.6921, 0.548], ["Zr", 0.045, 0.6555, 0.7126], ["Zr", 0.924, 0.937, 0.628], ["O", 0.4639, 0.9625, 0.5553], ["O", 0.3041, 0.9308, 0.373], ["O", 0.9261, 0.7649, 0.2888], ["O", 0.1909, 0.3105, 0.8605], ["O", 0.8195, 0.0144, 0.7945], ["O", 0.6595, 0.6084, 0.9753], ["O", 0.9019, 0.7078, 0.0366], ["O", 0.3347, 0.6864, 0.4169], ["Ho", 0.9978, 0.1358, 0.3707], ["O", 0.5658, 0.2665, 0.5009], ["O", 0.8651, 0.9547, 0.0548], ["Zr", 0.2516, 0.3888, 0.4484], ["Zr", 0.9533, 0.4674, 0.3761], ["Zr", 0.7888, 0.1868, 0.8838], ["Ho", 0.2814, 0.0712, 0.5401], ["O", 0.0832, 0.993, 0.5182], ["Zr", 0.5639, 0.4622, 0.0703], ["O", 0.9984, 0.3151, 0.26], ["O", 0.8913, 0.2815, 0.7303], ["O", 0.1768, 0.6725, 0.8758], ["O", 0.6239, 0.8673, 0.8578], ["Zr", 0.3733, 0.638, 0.6421], ["Zr", 0.7572, 0.6893, 0.223], ["O", 0.5974, 0.3291, 0.2204], ["Zr", 0.011, 0.8519, 0.1335], ["O", 0.6607, 0.8505, 0.3271], ["O", 0.3744, 0.9106, 0.9822], ["Zr", 0.4794, 0.8269, 0.4044], ["Zr", 0.1469, 0.1395, 0.9449], ["Zr", 0.8523, 0.5356, 0.9554], ["O", 0.1853, 0.5172, 0.6393], ["Zr", 0.5896, 0.4467, 0.4031], ["O", 0.2137, 0.7718, 0.6381], ["O", 0.4315, 0.7914, 0.1943], ["O", 0.7392, 0.3731, 0.9725], ["O", 0.8378, 0.0979, 0.5393], ["Zr", 0.6829, 0.0008, 0.1805], ["Zr", 0.0721, 0.3605, 0.6955], ["O", 0.7688, 0.5896, 0.4034], ["O", 0.2722, 0.2718, 0.6172], ["O", 0.5755, 0.5785, 0.2423], ["O", 0.6822, 0.1392, 0.0411], ["O", 0.0207, 0.4907, 0.8492], ["Ho", 0.6128, 0.9842, 0.6922], ["O", 0.4063, 0.5959, 0.0363], ["Zr", 0.2453, 0.4932, 0.934], ["Zr", 0.2937, 0.9481, 0.1702], ["O", 0.2773, 0.2093, 0.3635], ["O", 0.0534, 0.3183, 0.4978], ["O", 0.6727, 0.8218, 0.0855], ["O", 0.2642, 0.1419, 0.098], ["O", 0.216, 0.0462, 0.7724], ["O", 0.4187, 0.3451, 0.0265], ["O", 0.089, 0.9848, 0.2521], ["Zr", 0.5047, 0.7649, 0.9872], ["O", 0.6649, 0.463, 0.6141], ["O", 0.004, 0.8464, 0.7922], ["O", 0.4197, 0.4676, 0.5282], ["O", 0.4023, 0.505, 0.7888], ["Zr", 0.2367, 0.8577, 0.8348], ["Ho", 0.1343, 0.796, 0.4177], ["Ho", 0.8124, 0.2842, 0.1696], ["O", 0.7837, 0.3476, 0.3978], ["O", 0.6333, 0.1976, 0.7416], ["O", 0.1862, 0.5089, 0.1112], ["O", 0.8412, 0.5063, 0.1663], ["O", 0.9606, 0.1971, 0.9843], ["O", 0.836, 0.6593, 0.7895], ["O", 0.1858, 0.7655, 0.1969], ["Zr", 0.8098, 0.8403, 0.9055], ["Zr", 0.4042, 0.2385, 0.1997], ["O", 0.7482, 0.8461, 0.6153], ["Zr", 0.7572, 0.6438, 0.5947], ["O", 0.4839, 0.0576, 0.2154], ["Zr", 0.3101, 0.6119, 0.2235], ["O", 0.4127, 0.7608, 0.7939], ["O", 0.9323, 0.5151, 0.5914], ["O", 0.8137, 0.101, 0.271], ["O", 0.1372, 0.5408, 0.3693], ["O", 0.9658, 0.7526, 0.5556]]}, "run_times": ["r²SCAN and HSE06 on the channel's crystal in our DFT code (8 atoms): 8 s on 16 vCPUs (Intel Xeon).", "melt, quench and vibrations of the glass with PET-MAD, 6 runs (87 atoms): 1,401 to 1,498 s each on 4 vCPUs (AMD EPYC).", "r²SCAN relaxation of the glass in our DFT code, 6 runs (87 atoms): 111 to 267 s each on 16 vCPUs (AMD EPYC, Intel Xeon).", "levels of the glass in our DFT code, once with HSE06 and twice with dielectric-dependent PBE0, 6 runs (87 atoms): 180 to 390 s each on 16 vCPUs (AMD EPYC, Intel Xeon).", "melt and quench of the insulator on the channel with PET-MAD, 10 runs (267 atoms): 757 to 2,320 s each on 16 vCPUs (AMD EPYC, Intel Xeon).", "r²SCAN relaxation of the stack in our DFT code, 10 runs (363 atoms): 226 to 630 s each on 16 vCPUs (AMD EPYC, Intel Xeon)."]}